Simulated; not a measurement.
{"formula": "Ca2AgAu", "space_group": "Pmc2_1", "property": "plasma frequency and Fermi velocity", "method": {"name": "r²SCAN", "program": "The DFT code and BoltzTraP2 26.3.1", "known_error": "In our tests on 28 metals, its plasma frequencies missed the measured ones by 13% in the median and were mostly too high, most of all in the magnets Fe and FeSn, at 1.7 and 2.6 times the measured."}, "notes": ["BoltzTraP2 interpolated the bands from 440 irreducible k-points. The sums over the Fermi surface are at 300 K, without spin–orbit coupling. The plasma frequency is Drude's, unscreened. All electrons are taken to have one mean free path λ, which isn't calculated. Correlations that make electrons heavier are left out."], "caution": "The crystal's structure or ground state is in some doubt; see the notes after the results.", "structure": {"cell": {"a": 4.611, "b": 5.919, "c": 7.569}, "sites": [["Ca", "2a", 0, 0.1085, 0], ["Ca", "2b", 0.5, 0.3777, 0.361], ["Ag", "2a", 0, 0.3899, 0.6457], ["Au", "2b", 0.5, 0.1177, 0.7202]], "relaxed_in": "r²SCAN", "starting_structure": "a calculated one from the Open Quantum Materials Database"}, "values": {"plasma_frequency_eV": 4.16, "rms_fermi_velocity_1e5_m_per_s": 5.91, "resistivity_times_mean_free_path_1e-16_ohm_m2": 17.9, "lowest_plasma_frequency_eV": 3.5, "highest_plasma_frequency_eV": 4.57, "resistivity_times_mean_free_path_along_best_axis_1e-16_ohm_m2": 14.8, "resistivity_times_mean_free_path_along_worst_axis_1e-16_ohm_m2": 25.2}, "ground_state": {"method": "r²SCAN", "program": "dft", "energy_above_hull_meV_per_atom": 0, "magnetic_order": "none"}, "notes_on_the_results": {"notes": ["The plasma frequency is 4.57 eV along a, 4.32 along c and 3.50 along b, with a root mean square of 4.16. On their own k-mesh, these sums have 0.49 states per eV and atom at the Fermi level.", "The resistivity times λ is 14.8 × 10⁻¹⁶ Ω m² along a, 16.5 along c and 25.2 along b, with a harmonic mean of 17.9.", "The remaining notes are on the crystal's structure and ground state.", "Learned potentials relaxed some other structures of this formula and put them higher, and DFT didn't calculate them, so one may still be lower."]}, "run_times": {"this_property": ["r²SCAN single point with band energies (8 atoms, 224 k-points, bands at 75 k-points): 35 s on 4 vCPUs (AMD EPYC).", "r²SCAN single point with band energies, 4 runs (8 atoms, 224 k-points): from 14 s (bands at 180 k-points) to 45 s (bands at 320 k-points) on 16 vCPUs, summing to 1.9 min.", "BoltzTraP2, band interpolation and Boltzmann transport, 3 runs (8 atoms, 6 bands): from 6 s (75 irreducible k-points) to 7 s (440 irreducible k-points) on 4 vCPUs (AMD EPYC), summing to 19 s.", "Together these used 34 vCPU-minutes."]}}